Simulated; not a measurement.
{"formula": "Bi2WO6", "space_group": "Pca2_1", "property": "point defect", "of": {"defect": "F on O's site", "site": ["O", "4a", 0.0701, 0.1422, 0.6092]}, "method": {"name": "r²SCAN supercell at one k-point, searched from several starting structures in PBEsol, corrected for its size, and set against HSE06's band edges", "program": "VASP 6.6.1, with our DFT code for the band edges and the permittivity, and pydefect 0.10.1 for the correction", "known_error": "Twenty donors' levels were 0.15 eV from measured ones on average, but the seven deeper than 0.1 eV were 0.4 off and the worst 1.4; formation energies were 0.5 eV off for Schottky and Frenkel pairs, nearly all in halides, and a like calculation of neutral oxygen vacancies was 0.8 eV off."}, "notes": ["Only the nearest neighbours are listed, so longer bonds may be left out. In such a compound of Bi and W, HSE06's gap may be too wide as well as too narrow, and the levels' depths err with it. The edges' error also passes into the formation energies of charged states, and of those with a shallow or localised carrier."], "caution": "Some of these results are doubtful; see the notes after them.", "structure": {"cell": {"a": 5.48, "b": 16.569, "c": 5.5}, "sites": [["Bi", "4a", 0.0228, 0.0768, 0], ["Bi", "4a", 0.0242, 0.5768, 0.4917], ["W", "4a", -0.0042, 0.7503, 0.0297], ["O", "4a", 0.0701, 0.1422, 0.6092], ["O", "4a", 0.0755, 0.643, 0.0977], ["O", "4a", 0.2149, 0.7694, 0.7952], ["O", "4a", 0.2283, 0.2688, 0.8498], ["O", "4a", 0.2356, 1.0003, 0.2863], ["O", "4a", 0.2352, 0.5005, 0.7766]], "relaxed_in": "r²SCAN", "starting_structure": "a measured one from the Crystallography Open Database"}, "values": {"host_band_gap_eV": 3.35, "stable_charges": null, "transition_levels": [{"charges": "+1/0", "above_valence_band_eV": null, "below_conduction_band_eV": null}], "formation_energy_with_fermi_level_at_valence_band_top_eV": {"+1": -2.53, "0": null}, "formation_energy_with_fermi_level_in_mid_gap_eV": -0.86, "growth_for_these_energies": {"favours_the_defect": "most", "chemical_potentials_from_elements_at_0_K_eV": {"F": -3.49, "O": -2.43}, "in_equilibrium_with": ["elemental Bi", "solid Bi₂W₂O₉ from the Materials Project", "solid Bi₇O₅F₁₁ from the Materials Project"]}}, "ground_state": {"method": "r²SCAN", "program": "our DFT code", "energy_above_hull_meV_per_atom": 0, "magnetic_order": "none"}, "notes_on_the_results": {"notes": ["Charges from +1 to −1 were calculated, in a supercell of 144 atoms whose images lie 11.0 Å apart. There, at one mean-value k-point, away from Γ, VASP relaxed twelve defect structures with PBEsol, and then, with r²SCAN, the best at each charge that the defect held. A relaxation stops, often at its first step in the second functional, once it is predicted to gain under 4 meV more in the first or 8 meV in the second, and that gain is counted. One that runs out of steps may have up to 50 meV left. The size correction (after Kumagai and Oba) uses a static permittivity of 34 to 49 by axis. Of three sites it is on the one that is lowest at a charge of +1, by 0.03 and 0.53 eV in PBEsol. Its other charges were started only there, and on another site its levels may differ. Of the six sites that O has, only three were calculated.", "Aligned by the mean electrostatic potential, HSE06's valence-band top lies 0.54 eV below r²SCAN's, and its conduction-band bottom 0.33 eV above r²SCAN's, whose gap is 2.48 eV with the supercell's settings. These values leave out spin–orbit coupling, which narrows the ground state's gap by 0.03 eV. Unless it is said below, a deep level stays put while those edges move, so its depth changes by that edge's shift.", "The level (+1/0) isn't settled: at a charge of 0, the search for a trapped electron found only one that has at most a quarter of its orbital on any one atom, and whose depth this method can't give. Such a carrier can still be a small polaron that one atom shares with its neighbours. By r²SCAN or r²SCAN+rVV10, with the self-interaction taken out, most that we examined had over two thirds of their orbital on seven atoms. At a charge of −1 the electron has a wide orbital made of the band's own states, so that electron's energy is counted from the conduction-band bottom, and moves with it from r²SCAN to HSE06.", "At a charge of +1, it has 1 W at 2.07 Å, where O had 1 W at 1.87 Å. At a charge of −1, it has 1 W at 2.09 Å, where O had 1 W at 1.87 Å, and lies 0.3 Å off the site.", "At a charge of −1 the extra electrons spread widely from each of the search's usual starting structures that settled in PBEsol, whose conduction band lies too low. So three distorted starting structures were relaxed again at a k-point where that band lies 0.36 eV higher. None gave a settled structure with those electrons localised in the gap. A DX centre isn't ruled out.", "These further numbers aren't settled. A state at a charge of 0 isn't counted, since a carrier might trap itself more deeply. If it is counted, then by r²SCAN's own states, at +1, 0 and −1, (+1/−1) lies 0.21 eV below the conduction-band bottom, and the metastable (+1/0) lies 0.21 eV below the conduction-band bottom. A carrier in a wide orbital is counted from its band edge there, and moves with it from r²SCAN to HSE06. The energy of an electron in a wide orbital depends on the cell. At its one k-point, the perfect crystal's lowest empty level lies 0.06 eV above the conduction-band bottom. At a charge of 0 the search for a trapped electron found one that is bound by 0.48 eV, but only 19% of it lies on its leading atom. The distortion that traps the electron costs 0.82 eV, so that its light would peak at 2.06 eV.", "Whether a charge more negative than 0 is stable isn't known, since that turns on an energy that this method can't give.", "These numbers aren't settled, and are only for information. The charges that came out stable are +1 and −1. With the Fermi level at the valence-band top, the formation energy came out at 0.80 eV or less at a charge of 0 and 3.75 eV at −1. A bound isn't a run's energy, but that of the next charge with a weakly bound carrier added. Counted from the valence-band top, the runs put the level (+1/−1) at 3.14 eV.", "F₂ and O₂ are taken as no richer than at 1000 K and 1 bar, and all else is at 0 K. With the Fermi level less than 2.53 eV above the valence-band top its energy is below zero, so it would form until it had pushed the Fermi level back.", "The remaining notes are on the crystal's structure and ground state.", "Without spin–orbit coupling, a wide gap in r²SCAN of an oxide of Bi is typically within about 10% of the measured edge of absorption."]}, "run_times": {"this_property": ["Our DFT code, r²SCAN single point (36 atoms, 18 k-points): 54 s on 4 vCPUs (Intel Xeon Platinum 8488C).", "Our DFT code, HSE06 single point with band energies (36 atoms, 18 k-points, bands at 1 k-point): 3.6 min on 16 vCPUs (AMD EPYC).", "Our DFT code, r²SCAN single point with band energies (36 atoms, 36 k-points, bands at 4 k-points): 41 s on 4 vCPUs (AMD EPYC).", "Our DFT code, r²SCAN DFPT Γ-point phonons, permittivity and Born charges with their ground state (36 atoms, 32 k-points, further k-points of its own for the field's response): 10 s on one H100 GPU.", "pydefect, finite-size charge corrections, 14 runs: 2 to 4 s each on 4 vCPUs, summing to 35 s.", "Its runs, timed or not, include those on the perfect crystal, and any on an element, but not those behind its hull of competing phases."]}}